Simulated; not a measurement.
{"material": "amorphous La₃₉Sc₃₁Al₃₀ oxide", "family": "amorphous high-κ oxides", "design": {"base": "La", "second": "Al", "second_percent": 30, "third": "Sc", "third_percent": 31, "fourth": null, "fourth_percent": 0, "nitrogen": 0}, "nominal_atomic_percent": {"Al": 12.0, "La": 15.6, "O": 60.0, "Sc": 12.4}, "method": "One cell of this glass, which learned potentials quenched from the melt and DFT then relaxed. One cell's values scatter about the glass's. Springs kept the hot anions from pairing. So fast a quench leaves more disorder than a real glass has, and the composition may really crystallise or unmix. VASP then calculated the cells in r²SCAN+rVV10 at one k-point, without spin. A cell counts as relaxed if no force is over 0.15 eV/Å. A learned potential proposes how the ions follow a strain or a field, and directions in which it slides are pinned. That can leave one cell's modulus a fifth too high. The moduli are Voigt's averages, an upper bound. Neighbours are counted within 1.32 times the cation's usual distance to its three nearest anions, and their means are over the cations. The mean bond length averages each kind of bond's median. The formation energy is from the elements' crystals and molecules, whose runs had their own cutoff and k-meshes, with no correction. The electrons' responses are plain r²SCAN's. The spectrum is of independent electrons on a finer mesh, with the empty bands raised by HSE06's shift. Tauc's line is fitted where α is 30,000 to 200,000 per cm, and no gap is given where it ends well below the cells' lowest transitions. The index is at 633 nm, from ε∞ in a finite field, with that spectrum's dispersion.", "check_against_measurements": {"summary": "Against measurements on dense films and bulk glasses of oxides and oxynitrides, this method's mean error, and its root-mean-square error in a change, were: density 1% low and 5% (45 cases); Young's modulus 18% low and 21% (29 cases); index 1% high and 3% (34 cases); dielectric constant κ 3% low and 37% (76 cases); Tauc gap 13% low and 23% (31 cases, and 1 with no value). Over amorphous materials of all sorts, they were 1% high and 2% for 50 bond lengths, and 1% high and 13% for 53 coordination numbers. No formation energy or thermal conductivity was compared.", "properties": {"density": {"bar": "met", "least_change_taken_as_resolved": "12%"}, "Young's modulus": {"bar": "missed, with an error in a change of 21% (23% among films), against a bar of 11% and 64% for predicting no change", "least_change_taken_as_resolved": "26%"}, "refractive index": {"bar": "missed, with an error in a change of 4.1% among films, against a bar of 3.5% and 19% for predicting no change", "least_change_taken_as_resolved": "7%"}, "dielectric constant κ": {"bar": "missed, with an error in a change of 37% (45% among films), against a bar of 15% and 90% for predicting no change", "least_change_taken_as_resolved": "57%"}, "Tauc gap": {"bar": "missed, with an error in a change of 23%, against a bar of 9% and 39% for predicting no change", "least_change_taken_as_resolved": "26%"}, "mean bond length": {"bar": "missed, with an error in a change of 2.7% among films, against a bar of 2% and 22% for predicting no change", "least_change_taken_as_resolved": "4%"}, "mean coordination number": {"bar": "missed, with an error in a change of 13% (15% among films), against a bar of 10% and 69% for predicting no change", "least_change_taken_as_resolved": "17%"}}}, "known_limit": "In the comparison with measurements, five of nine films with much La or Zr had a calculated κ of 1.6 to 1.8 times the measured one, though two of LaLuO₃ had a third too little. So a rise in κ that comes from adding either may not be real.", "atoms_in_the_cell": {"Al": 12, "La": 16, "O": 60, "Sc": 12}, "density_g_per_cm3": 4.639, "youngs_modulus_gpa": 98.095, "mean_coordination": 5.575, "mean_bond_length_angstrom": 2.225, "formation_energy_ev_per_atom": -3.585, "static_dielectric_constant": 16.869, "refractive_index": 1.934, "tauc_gap_ev": 5.434, "bulk_modulus_gpa": 82.881, "shear_modulus_gpa": 37.65, "electronic_dielectric_constant": 3.638, "hse06_gap_between_levels_at_gamma_ev": 4.732, "failures": [], "structure_from_the_learned_potential": {"cubic_cell_side_angstrom": 11.328, "positions_angstrom": {"Al": [[6.638, 5.397, 3.618], [1.655, 10.936, 6.598], [6.576, 3.238, 0.229], [7.84, 8.329, 8.711], [0.261, 4.517, 7.587], [10.054, 10.441, 7.668], [4.307, 4.277, 1.827], [11.267, 4.598, 4.622], [8.826, 5.81, 7.544], [1.971, 9.984, 0.931], [0.684, 3.538, 1.846], [6.013, 1.173, 8.948]], "La": [[6.143, 3.9, 6.785], [9.044, 2.277, 9.11], [9.168, 4.967, 0.885], [9.087, 7.477, 3.893], [1.091, 6.616, 2.169], [4.958, 7.464, 1.522], [4.036, 0.975, 0.493], [0.738, 7.547, 6.177], [3.174, 5.105, 4.691], [6.894, 10.616, 2.98], [2.095, 1.398, 3.724], [0.977, 0.219, 9.669], [4.256, 9.096, 8.91], [10.085, 0.957, 1.539], [9.689, 9.058, 0.407], [6.135, 7.835, 5.745]], "O": [[10.745, 8.938, 5.055], [3.823, 1.563, 5.336], [8.679, 9.382, 7.63], [0.559, 4.777, 0.614], [5.43, 5.627, 5.048], [2.78, 10.351, 10.752], [11.248, 0.769, 4.036], [4.94, 7.229, 10.64], [7.794, 8.997, 10.326], [9.607, 0.218, 6.325], [7.458, 0.94, 7.988], [1.18, 4.05, 3.448], [5.338, 1.002, 2.372], [2.961, 7.272, 7.552], [0.307, 10.418, 0.511], [3.905, 3.312, 3.257], [3.111, 11.058, 7.571], [2.434, 8.459, 1.665], [6.727, 1.872, 10.415], [5.198, 5.148, 8.524], [2.415, 2.039, 9.466], [8.367, 11.109, 0.696], [8.391, 5.192, 3.107], [5.76, 5.207, 2.106], [10.078, 0.005, 9.161], [0.466, 10.002, 7.507], [10.577, 5.944, 7.457], [10.324, 3.188, 2.142], [1.287, 1.328, 6.437], [4.752, 9.474, 4.227], [7.222, 4.733, 10.848], [10.105, 7.068, 1.455], [8.073, 6.542, 6.115], [10.775, 2.959, 7.656], [6.201, 7.842, 8.282], [1.044, 4.746, 6.003], [5.296, 11.111, 9.75], [2.34, 7.409, 4.298], [5.664, 9.987, 6.958], [2.633, 10.979, 2.241], [8.407, 6.701, 9.039], [6.758, 3.523, 4.325], [4.796, 3.251, 0.492], [10.021, 3.424, 4.903], [6.217, 0.524, 5.089], [8.147, 4.193, 7.849], [3.51, 4.048, 6.794], [9.439, 9.654, 2.621], [5.01, 2.123, 7.944], [10.977, 2.241, 10.588], [8.633, 0.986, 3.445], [2.327, 10.425, 5.083], [3.19, 5.632, 1.911], [11.072, 6.26, 4.189], [1.459, 4.676, 8.891], [1.756, 2.317, 1.19], [6.725, 7.306, 3.404], [7.912, 9.628, 4.922], [5.731, 9.759, 1.052], [7.842, 2.951, 1.431]], "Sc": [[9.852, 10.587, 4.384], [6.821, 10.561, 10.982], [7.427, 10.917, 6.45], [1.255, 3.38, 10.48], [3.13, 2.093, 7.413], [10.729, 1.851, 5.911], [6.351, 6.171, 9.672], [3.271, 5.448, 8.216], [4.447, 10.946, 5.739], [2.911, 9.233, 3.623], [5.377, 2.075, 4.001], [8.54, 3.054, 3.421]]}}, "structure_relaxed_by_dft": {"cubic_cell_side_angstrom": 11.314, "positions_angstrom": {"Al": [[6.634, 5.394, 3.613], [1.645, 10.91, 6.591], [6.583, 3.227, 0.228], [7.833, 8.312, 8.694], [0.277, 4.518, 7.593], [10.03, 10.435, 7.664], [4.296, 4.267, 1.819], [11.264, 4.588, 4.627], [8.826, 5.814, 7.504], [1.961, 9.97, 0.927], [0.695, 3.528, 1.852], [5.999, 1.161, 8.932]], "La": [[6.127, 3.863, 6.777], [9.021, 2.283, 9.105], [9.178, 4.945, 0.882], [9.09, 7.478, 3.868], [1.09, 6.603, 2.165], [4.927, 7.444, 1.512], [4.02, 0.984, 0.48], [0.757, 7.542, 6.16], [3.176, 5.096, 4.698], [6.879, 10.581, 2.98], [2.09, 1.396, 3.724], [0.978, 0.21, 9.639], [4.247, 9.08, 8.886], [10.028, 0.975, 1.515], [9.671, 9.045, 0.404], [6.129, 7.838, 5.731]], "O": [[10.759, 8.946, 5.041], [3.811, 1.565, 5.331], [8.654, 9.385, 7.626], [0.552, 4.774, 0.627], [5.429, 5.621, 5.045], [2.768, 10.329, 10.731], [11.235, 0.782, 4.047], [4.922, 7.201, 10.608], [7.769, 8.955, 10.319], [9.598, 0.223, 6.32], [7.443, 0.978, 7.961], [1.186, 4.02, 3.461], [5.33, 1.0, 2.354], [2.976, 7.263, 7.526], [0.3, 10.406, 0.493], [3.897, 3.306, 3.251], [3.098, 11.031, 7.568], [2.421, 8.446, 1.66], [6.7, 1.862, 10.4], [5.209, 5.129, 8.514], [2.396, 2.035, 9.46], [8.314, 11.083, 0.698], [8.384, 5.184, 3.104], [5.748, 5.193, 2.104], [10.053, 0.015, 9.158], [0.453, 9.988, 7.513], [10.58, 5.945, 7.45], [10.323, 3.188, 2.164], [1.281, 1.315, 6.444], [4.753, 9.479, 4.231], [7.252, 4.706, 10.819], [10.081, 7.065, 1.45], [8.089, 6.564, 6.078], [10.784, 2.958, 7.677], [6.2, 7.817, 8.256], [1.054, 4.732, 6.01], [5.286, 11.085, 9.732], [2.369, 7.393, 4.295], [5.664, 9.987, 6.964], [2.618, 10.971, 2.231], [8.415, 6.688, 9.009], [6.744, 3.522, 4.318], [4.798, 3.256, 0.478], [10.005, 3.431, 4.919], [6.207, 0.542, 5.095], [8.139, 4.2, 7.807], [3.505, 4.049, 6.803], [9.425, 9.658, 2.612], [4.982, 2.09, 7.923], [10.922, 2.281, 10.605], [8.615, 0.993, 3.463], [2.32, 10.4, 5.079], [3.172, 5.612, 1.882], [11.075, 6.247, 4.183], [1.464, 4.699, 8.906], [1.775, 2.324, 1.167], [6.714, 7.297, 3.392], [7.909, 9.617, 4.924], [5.699, 9.716, 1.062], [7.862, 2.923, 1.415]], "Sc": [[9.849, 10.585, 4.372], [6.788, 10.516, 10.974], [7.419, 10.922, 6.44], [1.245, 3.376, 10.476], [3.104, 2.101, 7.408], [10.716, 1.853, 5.913], [6.362, 6.156, 9.655], [3.286, 5.453, 8.231], [4.44, 10.938, 5.744], [2.914, 9.231, 3.617], [5.372, 2.068, 3.982], [8.538, 3.06, 3.439]]}}, "run_times": ["melt and quench on the learned potential PET-MAD-S 1.6 (with VASP's single points, to correct its pressure), 6 runs (100 atoms): 5,728 to 9,083 s each on 4 vCPUs (AMD EPYC).", "r²SCAN+rVV10 relaxation in VASP, 6 runs (100 atoms): 486 to 2,522 s each on 16 vCPUs (AMD EPYC).", "r²SCAN response to a field in VASP, 4 runs (100 atoms): 1,860 to 6,368 s each on 16 vCPUs (AMD EPYC, Intel Xeon).", "r²SCAN response to a field in VASP (again, by damped steps, as the Born charges had missed their sum rule) (100 atoms): 4,557 s on 16 vCPUs (AMD EPYC).", "r²SCAN+rVV10 force constants in VASP, 4 runs (100 atoms): 1,145 to 2,547 s each on 16 vCPUs (AMD EPYC).", "r²SCAN+rVV10 elastic constants in VASP, 5 runs (100 atoms): 1,548 to 2,441 s each on 16 vCPUs (AMD EPYC).", "HSE06 levels in VASP, 4 runs (100 atoms): 346 to 536 s each on 16 vCPUs (AMD EPYC).", "r²SCAN optical spectrum in VASP, 4 runs (100 atoms): 1,318 to 1,855 s each on 16 vCPUs (AMD EPYC, Intel Xeon).", "r²SCAN+rVV10 elastic constants in VASP, with no result: 1,377 s on 16 vCPUs (Intel Xeon)."]}